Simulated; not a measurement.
{"formula": "Pt5B2", "space_group": "C2/c", "property": "optical response and colour of a metal", "method": {"name": "r²SCAN", "program": "dft", "known_error": "In our tests on 21 metals, its reflectance near 633 nm missed the measured one by 4 percentage points in the median, but by 19 to 28 in copper, TiN and AuAl₂, and in an earlier test by 38 in VN."}, "notes": ["The spectrum is that of independent particles, without local fields or spin–orbit coupling. The free electrons' damping isn't calculated, but taken as 0.1 eV. The transitions between bands are smeared by 0.1 eV, and their lifetimes, which would smooth peaks and dips, are left out.", "A reflectance is a flat surface's at normal incidence, and the colour is that of its mirror reflection in daylight. They and ε are means over polarisations. The film is free-standing and has that mean ε, and the sunlight is AM1.5G. The sphere is far smaller than the wavelength, and a value for a range is a mean over photon energy.", "The lowest plasmon is taken as the first energy at which ε₁ rises through zero with an ε₂ under 2, or under 5 if that zero is sharp. The strongest peak of energy loss can lie far higher. Over 8 eV ε₁ often grazes zero, so the plasmon can be many eV wide, and another zero could have counted. Its energy hasn't been tested against measurement."], "values": {"unscreened_plasma_energy_of_free_electrons_eV": 3.64, "least_unscreened_plasma_energy_over_polarisations_eV": 3.3, "polarisation_of_plasmon_and_onset": "in the direction in which the crystal conducts best", "lowest_plasmon_eV": 22.8, "interband_onset_eV": null, "reflectance_percent": {"450 nm": 48, "550 nm": 55, "633 nm": 59, "650 nm": 59}, "permittivity_at_633_nm": {"ε1": -4.6, "ε2": 19}, "interband_ε2": {"0.5 eV": 95, "0.75 eV": 71, "1 eV": 46, "1.25 eV": 33, "1.5 eV": 28, "2 eV": 19, "3 eV": 12, "5 eV": 9.1}, "plasmonic_quality_−ε1/ε2_at_633_nm": 0.24, "colour_CIELAB": {"L*": 79, "a*": 1, "b*": 7, "C*": 7}, "sunlight_absorbed_by_an_opaque_piece_percent": 39, "daylight_through_a_10_nm_film_percent": 26, "width_of_hyperbolic_range_eV": 0.0, "absorption_of_a_small_sphere_in_water_um2_per_um3": {"400 to 700 nm": 18, "700 to 1350 nm": 4.5}, "mean_interband_ε2_from_800_to_2500_nm": 51}, "structure": {"cell": {"a": 12.976, "b": 5.129, "c": 5.482, "beta": 95.93}, "sites": [["Pt", "4e", 0, 0.0593, 0.25], ["Pt", "8f", 0.0959, 0.4182, 0.9209], ["Pt", "8f", 0.2125, 0.0444, 0.3204], ["B", "8f", 0.1128, 0.2026, 0.5744]], "relaxed_in": "r²SCAN", "starting_structure": "a calculated one from the Alexandria database"}, "ground_state": {"method": "r²SCAN", "program": "dft", "energy_above_hull_meV_per_atom": 72, "magnetic_order": "none"}, "notes_on_the_results": {"notes": ["The free electrons' plasma energy is 3.64 eV (3.8 at 24° from a, 3.8 along b and 3.3 at 29° from c). The plasmon is given for light polarised in the direction in which the crystal conducts best. That polarisation's ε₁ first rises through zero at 2.70 eV, but with an ε₂ of 10 that is too damped to count as a plasmon. The lowest zero that is sharp, or has little loss, is the plasmon at 22.80 eV.", "For light polarised in the direction in which the crystal conducts best, the ε₂ of the transitions between bands is already over 1 at 0.3 eV, the lowest energy that is looked at, so no onset is given. A clear window, in which it stays under 1 just above the plasmon, is looked for only where the plasmon lies under 5 eV.", "At 633 nm, depending on the polarisation, the reflectance runs from 57 to 60%, a contrast of 2 points by the unrounded values.", "The absorption of a small sphere of it in water has no strong, clear peak between 0.5 and 5 eV, but rises to 47 μm² per μm³ by 5 eV. The sphere's plasmon needs ε₁ near −3.5 and a small ε₂.", "From 4.34 eV to 5.90 eV, ε₁ is negative for one polarisation and positive for another, and that is the widest of several such stretches. But to count as hyperbolic it has to be larger in size than ε₂ in both, and no such range is 0.05 eV wide. Within that stretch it comes nearest at 4.72 eV, where ε is −0.77 + 9.5i along b and 3.7 + 8.8i along a.", "The remaining notes are on the crystal's structure and ground state.", "Another structure of this formula, one from Alexandria in space group C2/c too but with its atoms arranged differently, lies 34 meV per atom below the crystal."]}, "run_times": {"this_property": ["r²SCAN single point with independent-particle optics (14 atoms, 384 k-points, 206 bands, k·p interpolation between the k-points): 97 s on 16 vCPUs (AMD EPYC)."]}}